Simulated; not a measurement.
{"formula": "Y6Ge3Se2S", "space_group": "C2/m", "property": "band gap", "method": {"name": "HSE06, without phonons or spin–orbit coupling", "program": "dft", "known_error": "In our tests HSE06 closed several narrow gaps, of up to 0.3 eV, and an optical one of 0.75 eV. A zero can also be false where the real crystal has a lower symmetry."}, "notes": ["The calculation keeps the crystal's symmetry, so it could miss a gap that needs orbitals or charges to order, or atoms to pair."], "structure": {"cell": {"a": 17.959, "b": 4.105, "c": 8.247, "beta": 103.57}, "sites": [["Y", "4i", 0.1632, 0, 0.0914], ["Y", "4i", 0.1673, 0, 0.5745], ["Y", "4i", 0.4965, 0, 0.7519], ["Ge", "2a", 0, 0, 0], ["Ge", "4i", 0.3328, 0, 0.6656], ["Se", "4i", 0.3338, 0, 0.1671], ["S", "2c", 0, 0, 0.5]], "relaxed_in": "r²SCAN", "starting_structure": "a calculated one from the Alexandria database"}, "values": {"band_gap_eV": 0.0}, "ground_state": {"method": "r²SCAN", "program": "dft", "energy_above_hull_meV_per_atom": 27, "band_gap_eV": 0.0, "magnetic_order": "none"}, "run_times": {"this_property": ["HSE06 single point with band energies (12 atoms, 80 k-points, bands at 4 k-points): 50 s on 16 vCPUs (AMD EPYC)."]}}